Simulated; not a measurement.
{"formula": "K3B6O10Br", "space_group": "R3m", "property": "relaxed structure and ground state", "method": {"name": "HSEsol", "program": "dft", "in_general": "The crystal is relaxed with density functional theory in a plane-wave PAW code, using HSEsol, a hybrid of PBEsol with a quarter of exact exchange at short range, with spin. DFT starts from a learned potential's guess (PET-MAD or PET-OMat) where that lies near the starting structure, and from the starting structure too where the guess goes far. A few collinear magnetic orders are tried wherever a moment survives, and the relaxation keeps the starting symmetry unless such an order lowers it. All this is at 0 K, for perfectly ordered crystals, without zero-point energy, spin–orbit coupling, a Hubbard U or long-range dispersion forces. Here r²SCAN relaxes each crystal first and searches its magnetic orders. HSEsol then relaxes it again on a coarser k-mesh, and its energy is corrected to the usual mesh by the change that r²SCAN shows between the two. In HSE06, where we tested it, that leaves an error of about 2 meV per atom in an insulator, and up to 20 in a metal. Where both functionals give a crystal no moments and a gap of over 0.15 eV, and r²SCAN shows that the coarser mesh displaces its structure, that is corrected in the same way.", "caveats": ["HSEsol keeps HSE06's screening length, which HSE06's authors chose partly by its agreement with 13 solids' measured band gaps, and this crystal may have been among them."]}, "structure": {"cell": {"a": 10.044, "c": 8.84}, "sites": [["K", "9b", 0.1526, 0.8474, 0], ["B", "9b", 0.1501, 0.8499, 0.5524], ["B", "9b", 0.2462, 0.7538, 0.3346], ["O", "3a", 0, 0, 0.6611], ["O", "9b", 0.2222, 0.7778, 0.491], ["O", "18c", 0.1002, 0.4327, 0.256], ["Br", "3a", 0, 0, 0.2185]], "relaxed_in": "HSEsol", "starting_structure": "a measured one from the Crystallography Open Database", "before_relaxation": {"space_group": "R3m", "cell": {"a": 10.125, "c": 8.869}, "sites": [["K", "9b", 0.1531, 0.8469, 0], ["B", "9b", 0.1499, 0.8501, 0.5553], ["B", "9b", 0.2463, 0.7537, 0.3378], ["O", "3a", 0, 0, 0.6652], ["O", "9b", 0.2218, 0.7782, 0.4939], ["O", "18c", 0.1006, 0.4331, 0.2584], ["Br", "3a", 0, 0, 0.2214]]}}, "values": {"volume_Å3_per_atom": 12.87, "density_g_per_cm3": 2.72, "formation_energy_eV_per_atom": -2.522, "band_gap_eV": 6.61, "least_direct_gap_eV": 6.61, "magnetic_order": "none"}, "measured": ["Measured at an unlisted temperature: a = 10.125 Å and c = 8.869 Å (Xia et al., Journal of Applied Crystallography, 2016; COD 2300613). The relaxed volume is 1.9% smaller. In the measured cell, the relaxed fractional coordinates put every atom within 0.03 Å of its measured place."], "notes_on_the_results": {"notes": ["Relaxed K₃B₆O₁₀Br: space group R3m, 20 atoms in the primitive cell, 12.87 Å³ per atom, 2.72 g/cm³", "Neighbours: K has 6 O (2 at 2.77, 2 at 2.78 and 2 at 2.84 Å) and 2 Br at 3.28 and 3.30 Å. B1 has 3 O (2 at 1.36 and 1 at 1.37 Å). B2 has 4 O (1 at 1.44, 2 at 1.45 and 1 at 1.52 Å). O1 has 3 B at 1.52 Å. O2 and O3 have 2 B at 1.36 to 1.45 Å (125 to 130° apart) and 2 K at 2.77 to 2.84 Å. Br has 6 K (3 at 3.28 and 3 at 3.30 Å). The shortest K–B distance is 3.13 Å.", "Formation energy: −2.522 eV per atom, from bcc K (space group Im-3m), α-rhombohedral B (space group R-3m), O₂ molecules and solid Br₂ (space group Cmce).", "Magnetism: no moments.", "r²SCAN had relaxed the crystal to 13.08 Å³ per atom.", "Band gap (HSEsol): 6.61 eV, direct, at Γ. On this structure r²SCAN's gap is 6.02 eV, and direct."]}, "run_times": {"this_calculation": ["r²SCAN single point, 4 runs (20 atoms): from 6 s (3×3×3 k-mesh) to 19 s (54 k-points, spin-polarised) on 4 vCPUs (AMD EPYC), summing to 52 s.", "r²SCAN relaxation (20 atoms, 54 k-points, 5 steps): 6 s on 16 vCPUs (AMD EPYC).", "HSEsol relaxation (20 atoms, 3×3×3 k-mesh, 7 steps): 1.7 min on 16 vCPUs (AMD EPYC).", "r²SCAN single point with band energies (20 atoms, 54 k-points, bands at 44 k-points): 6 s on 16 vCPUs (AMD EPYC).", "r²SCAN single point with band energies (20 atoms, 54 k-points, bands at 3 k-points): 7 s on 4 vCPUs (AMD EPYC).", "HSEsol single point (20 atoms, 3×3×3 k-mesh): 15 s on 16 vCPUs (AMD EPYC).", "Together these used 38 vCPU-minutes."]}}